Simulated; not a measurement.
{"formula": "V5WAl2", "space_group": "P-4m2", "property": "magnetic moments under pressure", "method": {"name": "r²SCAN, from cells of slightly less and more volume with the shape and atoms relaxed, at 0 K", "program": "dft", "known_error": "In our tests of r²SCAN on three strongly magnetic metals, the net moment's fall with pressure was within 12% of the measured one in two of them, but three times too small in YFe₂, and in 29 crystals whose d ln m/d ln V was 1 or more, another meta-GGA found no magnetic order in half, and typically differed by a factor of two in the rest."}, "notes": ["The values leave out spin–orbit coupling.", "The remaining notes are on the crystal's structure and ground state.", "r²SCAN can give a metal moments that are too large, or that the real one lacks, and can choose the wrong order."], "caution": "Some of these results are doubtful; see the notes after them.", "structure": {"cell": {"a": 4.753, "c": 4.965}, "sites": [["V", "1a", 0, 0, 0], ["V", "4k", 0.2384, 0.5, 0.2616], ["W", "1d", 0, 0, 0.5], ["Al", "2g", 0, 0.5, 0.7599]], "relaxed_in": "r²SCAN", "starting_structure": "a calculated one from the Open Quantum Materials Database"}, "values": {"log_moment_slope_with_log_volume": 10.4, "hydrostatic_bulk_modulus_GPa": 173}, "ground_state": {"method": "r²SCAN", "program": "dft", "energy_above_hull_meV_per_atom": 84, "magnetic_order": "antiferromagnetic"}, "notes_on_the_results": {"notes": ["With 2% less and more volume (steps of 0.02 in ln V), and the shape and atoms relaxed, in the same magnetic order, the pressure changes by +3.60 and −3.32 GPa, which is a bulk modulus of 173 GPa. Each 1% of volume changes a by 0.33% and c by 0.34%.", "The integral of the spin density's size, which is 0.17 μB per atom, changes by −22.36% when squeezed and by +19.17% when stretched, so d ln m/d ln V is 10.38.", "Its elastic constants didn't settle whether the structure is mechanically stable, and these results are for it with its symmetry kept."]}, "run_times": {"this_property": ["r²SCAN relaxation in a fixed cell, 9 runs (16 atoms, 384 k-points, spin-polarised): from 57 s (3 steps) to 2.0 min (5 steps) on 16 vCPUs, summing to 12 min."]}}